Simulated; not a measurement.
{"formula": "ZrF4", "space_group": "P2_1/c", "property": "point defect", "of": {"defect": "Cl on F's site", "site": ["F", "4e", 0.1414, 0.6578, 0.5213]}, "method": {"name": "r²SCAN supercell at one k-point, searched from several starting structures in PBEsol, relaxed in VASP, given its energies by single points in our DFT code, corrected for its size, and set against HSE06's band edges", "program": "VASP 6.6.1 for the supercells' structures, with our DFT code for their energies, our DFT code for the band edges and the permittivity, and pydefect 0.10.1 for the correction", "known_error": "This sort of defect wasn't checked systematically, but donors' levels deeper than 0.1 eV were 0.4 eV from measured ones on average, and anion vacancies' 0.6 eV; formation energies were 0.5 eV off for Schottky and Frenkel pairs, nearly all in halides, and a like calculation of neutral oxygen vacancies was 0.8 eV off. All those tests but the oxygen vacancies' had VASP's energies for the supercells, and not our DFT code's. The cells weren't relaxed again in our DFT code, which would usually change the energies only slightly. A capture's relaxation and emission peak are more sensitive to that."}, "notes": ["The remaining notes are on the crystal's structure and ground state.", "The measured crystal that matches it was made under high pressure, and may be only metastable at normal pressure.", "The gap of a halide in r²SCAN is typically 25 to 35% too narrow, by our tests."], "values": {"host_band_gap_eV": 7.84, "stable_charges": [4, 2, 1, 0], "further_charges_may_be_stable": true, "transition_levels": [{"charges": "+4/+2", "above_valence_band_eV": 0.92, "below_conduction_band_eV": 6.92}, {"charges": "+2/+1", "above_valence_band_eV": 2.21, "below_conduction_band_eV": 5.63}, {"charges": "+1/0", "above_valence_band_eV": 2.32, "below_conduction_band_eV": 5.52}], "formation_energy_with_fermi_level_at_valence_band_top_eV": {"+4": null, "+3": -4.58, "+2": null, "+1": -1.56, "0": 0.76}, "formation_energy_with_fermi_level_in_mid_gap_eV": 0.76, "growth_for_these_energies": {"favours_the_defect": "most", "chemical_potentials_from_elements_at_0_K_eV": {"Cl": -2.31, "F": -4.74}, "in_equilibrium_with": ["solid ZrCl₄ from the Materials Project"]}, "unpaired_electrons": {"+4": null, "+2": null, "+1": 1, "0": 0}, "capture_of_a_carrier": {"charge_before": 1, "captures": "electron", "zero_phonon_line_eV": 5.52, "relaxation_energy_eV": 2.22, "mean_phonon_energy_meV": 48, "huang_rhys_factor": null, "classical_barrier_to_nonradiative_capture_eV": null, "emission_peak_if_radiative_eV": 3.3, "emission_width_at_300_K_eV": 0.9}}, "structure": {"cell": {"a": 5.589, "b": 5.602, "c": 7.98, "beta": 105.91}, "sites": [["Zr", "4e", 0.2117, 0.1666, 0.1698], ["F", "4e", 0.0053, 0.0399, 0.7086], ["F", "4e", 0.1414, 0.6578, 0.5213], ["F", "4e", 0.3131, 0.2405, 0.4522], ["F", "4e", 0.4827, 0.0423, 0.7348]], "relaxed_in": "r²SCAN", "starting_structure": "a measured one from the Crystallography Open Database"}, "ground_state": {"method": "r²SCAN", "program": "our DFT code", "energy_above_hull_meV_per_atom": 0, "magnetic_order": "none"}, "notes_on_the_results": {"notes": ["Charges from +4 to −2 were calculated, in a supercell of 80 atoms whose images lie 10.1 Å apart. There, at one mean-value k-point, away from Γ, VASP relaxed 25 defect structures with PBEsol, and then, with r²SCAN, the best at each charge that the defect held. A relaxation stops, often at its first step in the second functional, once it is predicted to gain under 4 meV more in the first or 8 meV in the second, and that gain is counted. One that runs out of steps may have up to 50 meV left. The size correction (after Kumagai and Oba) uses a static permittivity of 8.7 to 12.4 by axis. Of three sites it is on the one that is lowest at a charge of 0, by 0.56 and 0.80 eV in PBEsol. Its other charges were started only there, and on another site its levels may differ. Of the four sites that F has, only three were calculated.", "Aligned by the mean electrostatic potential, HSE06's valence-band top lies 1.06 eV below r²SCAN's, and its conduction-band bottom 0.49 eV above r²SCAN's, whose gap is 6.29 eV with the supercell's settings. Unless it is said below, a deep level stays put while those edges move, so its depth changes by that edge's shift.", "The formation energies and levels are from single points in our DFT code with r²SCAN, at the same k-point, on the structures that VASP relaxed: the perfect cell's and the defect's at charges of +4, +3, +2, +1 and 0. The elements' energies are our DFT code's too, as the chemical potentials are. The structures, the spins, the orbitals that decide which states count and the relaxation that follows a capture are VASP's. So are r²SCAN's own gap and band edges above, and the energy by which the perfect crystal traps a carrier, which therefore compares only roughly with the energies here.", "The level (+4/+2) takes more than one electron at once (negative U), and there the charge +3 lies 0.11 eV higher.", "At a charge of 0, it has 2 Zr at 2.50 to 2.53 Å and 11 F at 2.59 to 3.02 Å, where F had 2 Zr at 2.14 Å and 8 F at 2.33 to 2.83 Å, and lies 0.5 Å off the site. At a charge of +1, with one unpaired electron and 65% of the atoms' spin on one Cl, it has 4 F at 2.28 to 2.71 Å and 1 Zr at 2.69 Å, where F had 2 Zr at 2.14 Å and 4 F at 2.33 to 2.59 Å (of which 1 Zr is now 2.90 Å away and 2 F are now 2.89 to 3.07 Å away), and lies 0.8 Å off the site. At a charge of +2, it has 2 F at 1.90 Å, where F had 2 Zr at 2.14 Å and 4 F at 2.33 to 2.59 Å (of which 2 Zr are now 2.90 to 2.99 Å away and 2 F are now 3.05 Å away), and lies 0.8 Å off the site. At a charge of +4, it has 4 F at 1.73 to 1.94 Å, where F had 2 Zr at 2.14 Å and 4 F at 2.33 to 2.59 Å (of which 2 Zr are now 3.30 to 3.69 Å away and 2 F are now 3.03 to 4.16 Å away), and lies 1.7 Å off the site, and one F atom has moved 2.1 Å towards the defect's site.", "At a charge of +1 the defect can capture an electron from the conduction-band bottom, which frees 5.52 eV. The atoms then move, by 3.3 amu^½ Å in mass-weighted distance, and give 2.22 eV to phonons, so the emission peaks at 3.30 eV. Of that relaxation, 0.54 eV is the correction for the cell's size, mostly for the ions' polarisation beyond it. The motion and its forces are only those within the cell. By the forces that set off that motion, the phonons' mean energy is 48 meV. That makes the band 0.77 eV wide at half its height in the cold, and 0.90 eV at 300 K. The classical barrier to capture and the Huang–Rhys factor are too sensitive to the small forces that were left on the initial structure to be given. Any error in HSE06's gap passes into these energies. Stiff modes rule the phonons' mean energy, so a Huang–Rhys factor made from it would be a lower bound. The electron is taken from its band's edge, though by this method it first traps itself in this crystal, by 0.88 eV, which would lower the zero-phonon line by as much. In our tests in GaN, this method's emission peaks were 0.15 to 0.9 eV too low.", "Cl₂ and F₂ are taken as no richer than at 1000 K and 1 bar, and all else is at 0 K. With the Fermi level near enough to the valence-band top its energy is below zero, so it would form until it had pushed the Fermi level back.", "The size correction reaches 3.2 eV, so the energy at a charge of +4 and +3 is less sure. The level (+4/+2) lies inside r²SCAN's own valence band, and would leave the gap if it moved with that edge to HSE06's. By this method, the last hole at a charge of +4 and +2 is bound hardly more deeply, if at all, than one that traps itself in the perfect crystal, which gains 2.01 eV with its self-interaction avoided. So it may belong or pass to the host, and those charges may not be stable. The charge +1 is stable by only 0.05 eV, which is within this method's error, so it may not be stable at all. No charge more positive than +4 was calculated, though it may reach one, so a level may be missing, and the formation energy too high. An electron that might trap itself beside it wasn't sought. Only the nearest neighbours are listed, so longer bonds may be left out. HSE06 often makes so wide a gap too narrow, by a few tenths of an eV or, in the widest, by over 2 eV, so levels may lie further from one edge or both than is given, and one just inside the true gap may be missed. The edges' error also passes into the formation energies of charged states, and of those with a shallow or localised carrier.", "At one or more charges, the potentials at the distant atoms, on which the correction for the supercell's size is aligned, disagree among themselves. So that correction is unusually uncertain there, and the values that it's likeliest to spoil aren't given.", "With two or more holes, this defect may have a lower structure than the search found, since the atoms around it can then bond or move in more ways than were tried. So the values that this is likeliest to change aren't given, and the others are for the structures that were found."]}, "run_times": {"this_property": ["Our DFT code, r²SCAN single point, 7 runs: from 8 s (20 atoms, 40 k-points) to 91 s (80 atoms, 1 k-point, spin-polarised, charged cell) on 4 vCPUs, summing to 6.7 min.", "Our DFT code, HSE06 single point with band energies (20 atoms, 24 k-points, bands at 4 k-points): 82 s on 16 vCPUs (AMD EPYC).", "Our DFT code, r²SCAN single point with band energies (20 atoms, 90 k-points, bands at 4 k-points): 16 s on 4 vCPUs (AMD EPYC).", "Our DFT code, r²SCAN DFPT Γ-point phonons, permittivity and Born charges with their ground state (20 atoms, 40 k-points, further k-points of its own for the field's response): 41 s on 16 vCPUs (AMD EPYC).", "pydefect, finite-size charge corrections, 25 runs: 2 to 3 s each on 4 vCPUs, summing to 60 s.", "Its runs, timed or not, include those on the perfect crystal, and any on an element, but not those behind its hull of competing phases."]}}